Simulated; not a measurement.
{"formula": "C12H14N2O8S2", "space_group": "P2_1/c", "property": "spin–orbit splittings at the band edges", "method": {"name": "r²SCAN with spin–orbit coupling", "program": "dft", "known_error": "In our tests on 11 semiconductors with no atom heavier than tellurium, r²SCAN's split-off energies were typically 5% under the measured ones (in Carrier and Wei, arXiv:cond-mat/0403409), while its gaps are usually too narrow, and its spin splittings have had only one test against measurement (Sakano et al., arXiv:1205.3005)."}, "notes": ["The bands, and so the gap, were made self-consistent with spin–orbit coupling, with no atom moved.", "The crystal has an inversion, which with time reversal keeps every level twofold, so no band's spins are split.", "Coordinates of k are in the reciprocal axes of the conventional cell.", "The remaining notes are on the crystal's structure and ground state.", "In a crystal of molecules, the gap in r²SCAN+rVV10 was typically 35 to 45% narrower than by G₀W₀ in our tests."], "caution": "The crystal's structure or ground state is in some doubt; see the notes after the results.", "structure": {"cell": {"a": 8.582, "b": 8.328, "c": 10.051, "beta": 90.04}, "sites": [["C", "4e", -0.0067, 0.0494, 0.0635], ["C", "4e", 0.2383, -0.0268, 0.797], ["C", "4e", 0.254, 0.6699, 0.4984], ["C", "4e", 0.3941, 0.5543, 0.2724], ["C", "4e", 0.4092, 0.7015, 0.4769], ["C", "4e", 0.481, 0.6426, 0.3632], ["H", "4e", 0.039, 0.5156, 0.6484], ["H", "4e", 0.0546, 0.1634, 0.0541], ["H", "4e", 0.1642, 0.0413, 0.7308], ["H", "4e", 0.1903, 0.7115, 0.5846], ["H", "4e", 0.3962, 0.1644, 0.1533], ["H", "4e", 0.4458, -0.0044, 0.6833], ["H", "4e", 0.4746, 0.7286, 1.0481], ["O", "4e", 0.0787, 0.2071, 0.3258], ["O", "4e", 0.0459, 0.5461, 0.9508], ["O", "4e", 0.269, 0.1367, 0.4959], ["O", "4e", 0.2467, -0.0282, 0.2946], ["N", "4e", 0.1719, 0.5832, 0.4093], ["S", "4e", 0.1731, 0.0825, 0.3862]], "relaxed_in": "r²SCAN+rVV10", "starting_structure": "a measured one from the Crystallography Open Database"}, "values": {"r²SCAN_gap_without_the_coupling_eV": 3.41, "r²SCAN_gap_with_the_coupling_eV": 3.41, "valence_top_at": "zone-boundary point k = (0.5, 0.5, 0)", "conduction_bottom_at": "near k = (0, 0.42, 0)", "valence_spin_splitting_meV": 0, "valence_spin_splitting_coefficient_α_eV_Å": 0, "conduction_spin_splitting_meV": 0, "conduction_spin_splitting_coefficient_α_eV_Å": 0}, "ground_state": {"method": "r²SCAN+rVV10", "program": "dft", "energy_above_hull_meV_per_atom": 301, "magnetic_order": "none"}, "notes_on_the_results": {"notes": ["Without the coupling, neither edge is a threefold level that lies clear of the other bands, so no split-off energy is given.", "The remaining notes are on the crystal's structure and ground state.", "The crystal's relaxation moved far from the starting structure.", "Its volume ends 7% smaller and its cell's b ends 14% shorter than in the measured structure from which it began. The calculation leaves out thermal and zero-point expansion."]}, "run_times": {"this_property": ["r²SCAN single point, 2 runs (76 atoms): 13 s (3×3×3 k-mesh) and 16 s (60 k-points) on 16 vCPUs (Intel Xeon).", "r²SCAN single point with band energies, 3 runs (76 atoms, 3×3×3 k-mesh): from 15 s (bands at 8 k-points) to 57 s (bands at 48 k-points) on 16 vCPUs (Intel Xeon), summing to 89 s.", "r²SCAN+SOC single point with band energies (76 atoms, 3×3×3 k-mesh, with a search for the band edges over many further k-points): 68 s on 16 vCPUs (Intel Xeon).", "Together these used 50 vCPU-minutes."]}}